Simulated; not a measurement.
{"formula": "Ca2Ni4CuGe3", "space_group": "P-4m2", "property": "plasma frequency and Fermi velocity", "method": {"name": "r²SCAN", "program": "The DFT code and BoltzTraP2 26.3.1", "known_error": "In our tests on 28 metals, its plasma frequencies missed the measured ones by 13% in the median and were mostly too high, most of all in the magnets Fe and FeSn, at 1.7 and 2.6 times the measured."}, "notes": ["BoltzTraP2 interpolated the bands from 840 irreducible k-points. The sums over the Fermi surface are at 300 K, without spin–orbit coupling. The plasma frequency is Drude's, unscreened. All electrons are taken to have one mean free path λ, which isn't calculated. Correlations that make electrons heavier are left out."], "values": {"plasma_frequency_eV": 4.68, "rms_fermi_velocity_1e5_m_per_s": 4.76, "resistivity_times_mean_free_path_1e-16_ohm_m2": 11.0, "lowest_plasma_frequency_eV": 3.76, "highest_plasma_frequency_eV": 5.07, "resistivity_times_mean_free_path_along_best_axis_1e-16_ohm_m2": 9.1, "resistivity_times_mean_free_path_along_worst_axis_1e-16_ohm_m2": 18.7}, "structure": {"cell": {"a": 4.04, "c": 9.698}, "sites": [["Ca", "2g", 0, 0.5, 0.2528], ["Ni", "1a", 0, 0, 0], ["Ni", "1b", 0.5, 0.5, 0], ["Ni", "2g", 0, 0.5, 0.6302], ["Cu", "1c", 0.5, 0.5, 0.5], ["Ge", "1d", 0, 0, 0.5], ["Ge", "2g", 0, 0.5, 0.8726]], "relaxed_in": "r²SCAN", "starting_structure": "a calculated one from the Alexandria database"}, "ground_state": {"method": "r²SCAN", "program": "dft", "energy_above_hull_meV_per_atom": 24, "magnetic_order": "none"}, "notes_on_the_results": {"notes": ["The plasma frequency is 5.07 eV in the ab plane and 3.76 along c, with a root mean square of 4.68. On their own k-mesh, these sums have 0.58 states per eV and atom at the Fermi level.", "The resistivity times λ is 9.10 × 10⁻¹⁶ Ω m² in the ab plane and 18.7 along c, with a harmonic mean of 11.0."]}, "run_times": {"this_property": ["r²SCAN single point with band energies (10 atoms, 294 k-points, bands at 60 k-points): 25 s on 4 vCPUs (AMD EPYC).", "r²SCAN single point with band energies, 6 runs (10 atoms, 294 k-points): from 15 s (bands at 135 k-points) to 33 s (bands at 320 k-points) on 16 vCPUs (AMD EPYC), summing to 2.5 min.", "BoltzTraP2, band interpolation and Boltzmann transport, 4 runs (10 atoms, 8 bands): from 5 s (135 irreducible k-points) to 8 s (840 irreducible k-points) on 4 vCPUs (AMD EPYC), summing to 25 s.", "Together these used 44 vCPU-minutes."]}}